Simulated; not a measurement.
{"formula": "C11H18Cl3N3O3", "space_group": "Pc", "property": "electric field gradients and quadrupole couplings", "method": {"name": "r²SCAN+rVV10", "program": "dft", "known_error": "In our tests on 74 crystals, 83 quadrupole couplings of various elements lay typically 10% from the measured ones, and within 25% four times in five, though small ones can be far off."}, "notes": ["The gradients are for atoms at rest. Vzz is the tensor's principal value of largest size. A coupling is the size of eQVzz/h, for the isotope's tabulated quadrupole moment Q (Stone, IAEA, INDC(NDS)-0833, 2021). A site's number counts its element's sites in the structure's order.", "Our tests had no ²H, and no ¹⁴N in a molecule. Where water or a CH₃, NH₃ or NH₄ group turns, a measured coupling is an average, and can be far smaller.", "The remaining notes are on the crystal's structure and ground state.", "In a crystal of molecules, the gap in r²SCAN+rVV10 was typically 35 to 45% narrower than by G₀W₀ in our tests."], "caution": "Some of these results are doubtful; see the notes after them.", "structure": {"cell": {"a": 7.76, "b": 11.132, "c": 9.4, "beta": 115.07}, "sites": [["C", "2a", 0, 0.0082, 0], ["C", "2a", 0.0318, 0.4805, 0.6049], ["C", "2a", 0.1983, 0.0329, 0.6074], ["C", "2a", 0.4219, 0.292, 0.6047], ["C", "2a", 0.5185, 0.3538, 0.0305], ["C", "2a", 0.5154, 0.073, 0.6241], ["C", "2a", 0.5289, 0.3683, 0.8737], ["C", "2a", 0.5198, 0.2069, 0.4084], ["C", "2a", 0.5544, 0.2002, 0.5804], ["C", "2a", 0.763, 0.2259, 0.691], ["C", "2a", 0.9418, 0.3586, 0.597], ["H", "2a", -0.0057, 0.051, 0.8941], ["H", "2a", 0.1819, 0.4675, 0.6341], ["H", "2a", 0.2762, 0.0024, 0.4295], ["H", "2a", 0.2751, 0.2754, 0.5212], ["H", "2a", 0.3471, 0.2277, 0.7825], ["H", "2a", 0.3705, 0.1898, 0.3313], ["H", "2a", 0.4607, 0.3817, 0.5815], ["H", "2a", 0.5426, 0.4399, 0.0902], ["H", "2a", 0.5519, 0.0687, 0.7498], ["H", "2a", 0.5551, 0.2962, 0.3802], ["H", "2a", 0.6053, 0.009, 0.5983], ["H", "2a", 0.6069, 0.1414, 0.3817], ["H", "2a", 0.629, 0.2918, 0.1045], ["H", "2a", 0.7813, 0.2182, 0.8125], ["H", "2a", 0.8096, 0.4121, 0.7335], ["H", "2a", 0.8543, 0.1592, 0.6716], ["H", "2a", 0.9068, 0.0701, 0.4706], ["H", "2a", 0.9635, 0.4772, -0.0095], ["O", "2a", 0.2385, 0.0653, 0.744], ["O", "2a", 0.6327, 0.4471, 0.8596], ["O", "2a", 0.9743, 0.2792, 0.5202], ["N", "2a", 0.3198, 0.0343, 0.5413], ["N", "2a", 0.4271, 0.291, 0.7606], ["N", "2a", 0.832, 0.3429, 0.6734], ["Cl", "2a", 0.295, 0.2962, 0.0153], ["Cl", "2a", 0.9188, 0.1146, 0.101], ["Cl", "2a", 1.0157, 0.4166, 0.2451]], "relaxed_in": "r²SCAN+rVV10", "starting_structure": "a measured one from the Crystallography Open Database"}, "values": {"sites": {"C1": {"Vzz_1e21_V_per_m2": 4.58, "asymmetry": 0.3}, "C2": {"Vzz_1e21_V_per_m2": 4.56, "asymmetry": 0.26}, "C3": {"Vzz_1e21_V_per_m2": 3.43, "asymmetry": 0.3}, "C4": {"Vzz_1e21_V_per_m2": 3.16, "asymmetry": 0.41}, "C5": {"Vzz_1e21_V_per_m2": 4.61, "asymmetry": 0.23}, "C6": {"Vzz_1e21_V_per_m2": 2.97, "asymmetry": 0.34}, "C7": {"Vzz_1e21_V_per_m2": 3.34, "asymmetry": 0.27}, "C8": {"Vzz_1e21_V_per_m2": 0.74, "asymmetry": 0.4}, "C9": {"Vzz_1e21_V_per_m2": -0.33, "asymmetry": 0.89}, "C10": {"Vzz_1e21_V_per_m2": 2.84, "asymmetry": 0.35}, "C11": {"Vzz_1e21_V_per_m2": 3.45, "asymmetry": 0.33}, "H1": {"Vzz_1e21_V_per_m2": 2.71, "asymmetry": 0.07, "isotope": "2H", "quadrupole_coupling_size_MHz": 0.188, "highest_NQR_line_MHz": 0.144}, "H2": {"Vzz_1e21_V_per_m2": 2.8, "asymmetry": 0.07, "isotope": "2H", "quadrupole_coupling_size_MHz": 0.194, "highest_NQR_line_MHz": 0.148}, "H3": {"Vzz_1e21_V_per_m2": 2.99, "asymmetry": 0.21, "isotope": "2H", "quadrupole_coupling_size_MHz": 0.206, "highest_NQR_line_MHz": 0.165}, "H4": {"Vzz_1e21_V_per_m2": 2.61, "asymmetry": 0.05, "isotope": "2H", "quadrupole_coupling_size_MHz": 0.18, "highest_NQR_line_MHz": 0.138}, "H5": {"Vzz_1e21_V_per_m2": 3.21, "asymmetry": 0.2, "isotope": "2H", "quadrupole_coupling_size_MHz": 0.222, "highest_NQR_line_MHz": 0.177}, "H6": {"Vzz_1e21_V_per_m2": 2.77, "asymmetry": 0.03, "isotope": "2H", "quadrupole_coupling_size_MHz": 0.192, "highest_NQR_line_MHz": 0.145}, "H7": {"Vzz_1e21_V_per_m2": 2.76, "asymmetry": 0.07, "isotope": "2H", "quadrupole_coupling_size_MHz": 0.191, "highest_NQR_line_MHz": 0.146}, "H8": {"Vzz_1e21_V_per_m2": 2.76, "asymmetry": 0.06, "isotope": "2H", "quadrupole_coupling_size_MHz": 0.191, "highest_NQR_line_MHz": 0.146}, "H9": {"Vzz_1e21_V_per_m2": 2.67, "asymmetry": 0.06, "isotope": "2H", "quadrupole_coupling_size_MHz": 0.184, "highest_NQR_line_MHz": 0.141}, "H10": {"Vzz_1e21_V_per_m2": 2.75, "asymmetry": 0.04, "isotope": "2H", "quadrupole_coupling_size_MHz": 0.19, "highest_NQR_line_MHz": 0.144}, "H11": {"Vzz_1e21_V_per_m2": 2.65, "asymmetry": 0.06, "isotope": "2H", "quadrupole_coupling_size_MHz": 0.183, "highest_NQR_line_MHz": 0.14}, "H12": {"Vzz_1e21_V_per_m2": 2.84, "asymmetry": 0.04, "isotope": "2H", "quadrupole_coupling_size_MHz": 0.196, "highest_NQR_line_MHz": 0.149}, "H13": {"Vzz_1e21_V_per_m2": 2.74, "asymmetry": 0.05, "isotope": "2H", "quadrupole_coupling_size_MHz": 0.189, "highest_NQR_line_MHz": 0.144}, "H14": {"Vzz_1e21_V_per_m2": 2.64, "asymmetry": 0.06, "isotope": "2H", "quadrupole_coupling_size_MHz": 0.183, "highest_NQR_line_MHz": 0.14}, "H15": {"Vzz_1e21_V_per_m2": 3.44, "asymmetry": 0.16, "isotope": "2H", "quadrupole_coupling_size_MHz": 0.238, "highest_NQR_line_MHz": 0.188}, "H16": {"Vzz_1e21_V_per_m2": 2.67, "asymmetry": 0.06, "isotope": "2H", "quadrupole_coupling_size_MHz": 0.185, "highest_NQR_line_MHz": 0.141}, "H17": {"Vzz_1e21_V_per_m2": 2.65, "asymmetry": 0.05, "isotope": "2H", "quadrupole_coupling_size_MHz": 0.183, "highest_NQR_line_MHz": 0.14}, "H18": {"Vzz_1e21_V_per_m2": 2.8, "asymmetry": 0.08, "isotope": "2H", "quadrupole_coupling_size_MHz": 0.194, "highest_NQR_line_MHz": 0.149}, "O1": {"Vzz_1e21_V_per_m2": -13.7, "asymmetry": 0.51, "isotope": "17O", "quadrupole_coupling_size_MHz": 8.51, "highest_NQR_line_MHz": 2.44}, "O2": {"Vzz_1e21_V_per_m2": -14.1, "asymmetry": 0.36, "isotope": "17O", "quadrupole_coupling_size_MHz": 8.73, "highest_NQR_line_MHz": 2.56}, "O3": {"Vzz_1e21_V_per_m2": -13.8, "asymmetry": 0.38, "isotope": "17O", "quadrupole_coupling_size_MHz": 8.53, "highest_NQR_line_MHz": 2.49}, "N1": {"Vzz_1e21_V_per_m2": -6.36, "asymmetry": 0.44, "isotope": "14N", "quadrupole_coupling_size_MHz": 3.15, "highest_NQR_line_MHz": 2.7}, "N2": {"Vzz_1e21_V_per_m2": -6.87, "asymmetry": 0.36, "isotope": "14N", "quadrupole_coupling_size_MHz": 3.39, "highest_NQR_line_MHz": 2.86}, "N3": {"Vzz_1e21_V_per_m2": -7.61, "asymmetry": 0.29, "isotope": "14N", "quadrupole_coupling_size_MHz": 3.76, "highest_NQR_line_MHz": 3.09}, "Cl1": {"Vzz_1e21_V_per_m2": 36.5, "asymmetry": 0.03, "Vzz_axis": "towards a neighbouring C", "isotope": "35Cl", "quadrupole_coupling_size_MHz": 72.1, "highest_NQR_line_MHz": 36.1}, "Cl2": {"Vzz_1e21_V_per_m2": 36.4, "asymmetry": 0.03, "Vzz_axis": "towards a neighbouring C", "isotope": "35Cl", "quadrupole_coupling_size_MHz": 71.9, "highest_NQR_line_MHz": 36.0}, "Cl3": {"Vzz_1e21_V_per_m2": 35.2, "asymmetry": 0.04, "Vzz_axis": "towards a neighbouring C", "isotope": "35Cl", "quadrupole_coupling_size_MHz": 69.6, "highest_NQR_line_MHz": 34.8}}}, "ground_state": {"method": "r²SCAN+rVV10", "program": "dft", "energy_above_hull_meV_per_atom": 241, "magnetic_order": "none"}, "notes_on_the_results": {"notes": ["By Löwdin's projections, Cl1's p orbital along the axis of Vzz holds 1.28 electrons, and the two across it 1.96 each on average; Cl2's p orbital along the axis of Vzz holds 1.28 electrons, and the two across it 1.96 each on average; Cl3's p orbital along the axis of Vzz holds 1.28 electrons, and the two across it 1.96 each on average. These counts move charge from anions to cations, so they compare only between sites with like neighbours, and to about 0.03 electron. In our tests such counts followed large changes of a gradient, but not always those of about 10%.", "Where the asymmetry is near 1, Vzz's sign and axis say little.", "The remaining notes are on the crystal's structure and ground state.", "Its volume ends 5% smaller than in the measured structure from which it began. The calculation leaves out thermal and zero-point expansion."]}, "run_times": {"this_property": ["r²SCAN+rVV10 single point with electric field gradients (76 atoms, 60 k-points): 36 s on 16 vCPUs (AMD EPYC).", "r²SCAN+rVV10 single point (76 atoms, 60 k-points): 81 s on 16 vCPUs (Intel Xeon).", "Together these used 31 vCPU-minutes."]}}